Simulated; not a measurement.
{"formula": "TlMnBr3", "space_group": "Pnma", "property": "a calculation that gave no result", "of": {"calculation": "magnetocrystalline anisotropy", "settings": {"functional": "r2SCAN", "self-consistent": false}}, "method": {"name": "magnetocrystalline anisotropy, for the crystal as relaxed in r²SCAN+U+rVV10 (U = 1.7 eV on Mn)", "program": "dft"}, "notes": ["The remaining notes are on the crystal's structure and ground state.", "In our tests on five chlorides and bromides, the gap in r²SCAN with a U was up to 1.5 eV too narrow.", "With spin–orbit coupling a gap in r²SCAN+U+rVV10 is usually too narrow, so it needn't be nearer the real one than the gap without.", "r²SCAN+U+rVV10 can choose the wrong magnetic order, or give one to a crystal that really has none."], "structure": {"cell": {"a": 9.318, "b": 3.995, "c": 15.209}, "sites": [["Tl", "4c", 0.0609, 0.25, 0.1751], ["Mn", "4c", 0.3372, 0.25, 0.9437], ["Br", "4c", 0.2182, 0.25, 0.7892], ["Br", "4c", 0.3296, 0.25, 0.5041], ["Br", "4c", 0.4752, 0.25, 0.103]], "relaxed_in": "r²SCAN+U+rVV10 (U = 1.7 eV on Mn)", "starting_structure": "a calculated one from the Open Quantum Materials Database"}, "ground_state": {"method": "r²SCAN+U+rVV10", "program": "dft", "energy_above_hull_meV_per_atom": 0, "magnetic_order": "antiferromagnetic"}, "notes_on_the_results": {"notes": ["The anisotropy is not settled, since spin–orbit coupling cants the spins or mixes the levels too strongly for second variation to hold. Second variation gives K = 0.0119 MJ/m³, which isn't given as a value. Spin–orbit coupling is added to the collinear state by second variation. In r²SCAN the spin moments within atomic spheres are Mn ±4.47, Br1 ±0.03, Br2 ±0.06, Br3 ±0.07 μB. This calculation leaves out the U, so its moments and gap differ from the ground state's. Without spin–orbit coupling, and on a rough k-mesh, the gap is about 2.7 eV. The finest k-mesh has 192 points, with 299 empty bands and a smearing of 0.05 eV."]}, "run_times": {"this_calculation": ["r²SCAN single point with force-theorem magnetic anisotropy, 2 runs (20 atoms, 24 k-points, spin-polarised): 76 s and 8.8 min (192-point k-mesh for the non-self-consistent bands) on 16 vCPUs (Intel Xeon).", "pymatgen, Ewald sums of magnetic dipoles: 1 s on 4 vCPUs (AMD EPYC).", "Together these used 2.7 vCPU-hours."]}}